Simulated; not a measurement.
{"material": "amorphous Ta₆₃Hf₃₇ oxide", "nominal_atomic_percent": {"Hf": 11.16, "O": 69.83, "Ta": 19.0}, "how_its_cells_were_made": "The learned potential PET-MAD-S 1.6 cooled 6 melts of about 98 atoms (starting temperature 4500 K) at 98 to 99 K/ps, with its pressure corrected to DFT's, to 45% of their starting temperature, and then to 300 K in a few ps. VASP, in r²SCAN+rVV10 without spin, then relaxed each glass's atoms and volume at 0 K. Springs kept the hot anions from pairing. So fast a quench leaves more disorder than a real glass has, and the composition may really crystallise or unmix.", "cell": "Number 4 of 6. One cell's values scatter about the glass's.", "atoms_in_the_cell": {"Hf": 11, "O": 72, "Ta": 20}, "structure": {"method": "A learned potential's quench, last relaxed in r²SCAN+rVV10 by our DFT code.", "cubic_cell_side_angstrom": 11.214, "positions_angstrom": {"Hf": [[7.65, 9.37, 9.94], [9.92, 6.98, 11.12], [6.0, 11.08, 3.88], [1.51, 0.79, 8.96], [4.08, 5.67, 2.35], [1.29, 8.43, 2.41], [1.99, 2.69, 0.78], [7.66, 9.94, 6.79], [3.7, 11.03, 1.31], [9.45, 1.04, 8.43], [8.63, 2.09, 5.12]], "O": [[6.84, 4.16, 10.48], [10.69, 0.49, 10.07], [5.5, 7.22, 2.65], [7.97, 5.06, 7.99], [0.15, 1.96, 1.67], [9.71, 5.15, 10.09], [2.12, 0.73, 4.31], [4.1, 4.16, 3.73], [2.79, 9.69, 2.33], [7.52, 1.28, 3.6], [5.72, 6.5, 8.8], [8.71, 10.4, 8.51], [4.7, 1.35, 4.46], [6.12, 10.08, 8.44], [6.83, 11.08, 10.66], [2.35, 0.98, 7.02], [5.48, 10.94, 2.06], [3.95, 6.59, 4.39], [0.01, 1.2, 7.52], [5.77, 5.26, 1.22], [10.96, 6.65, 6.17], [6.49, 8.23, 6.31], [9.23, 3.03, 3.05], [0.16, 9.96, 1.58], [7.69, 10.05, 4.45], [5.27, 1.55, 8.23], [3.36, 11.09, 9.05], [7.8, 8.52, 2.07], [3.58, 5.45, 7.46], [4.62, 1.64, 10.91], [3.72, 6.44, 11.19], [6.55, 7.86, 10.88], [7.85, 2.17, 8.73], [9.33, 8.79, 10.77], [4.55, 4.12, 9.69], [0.58, 4.53, 7.72], [2.01, 5.25, 5.4], [8.73, 0.64, 6.47], [9.86, 3.6, 5.8], [1.45, 2.69, 9.92], [11.06, 4.8, 3.89], [1.82, 0.6, 0.19], [6.85, 2.79, 5.99], [7.92, 8.0, 8.31], [0.11, 7.08, 1.26], [0.88, 4.5, 0.43], [10.19, 2.99, 9.12], [1.51, 8.15, 4.41], [8.48, 6.13, 1.07], [2.17, 5.22, 9.69], [0.35, 6.57, 9.97], [0.51, 10.12, 6.02], [3.29, 7.81, 8.83], [10.46, 8.41, 3.58], [8.81, 2.88, 0.18], [5.05, 9.29, 4.38], [5.72, 5.9, 6.0], [7.53, 7.06, 4.26], [3.33, 1.66, 2.18], [2.33, 6.57, 2.09], [9.14, 0.41, 1.34], [1.17, 9.98, 9.05], [10.58, 1.34, 4.53], [1.75, 3.37, 2.8], [6.44, 2.55, 1.44], [1.21, 2.87, 5.16], [3.88, 3.11, 5.95], [3.61, 3.99, 1.02], [4.3, 9.96, 10.87], [9.26, 8.78, 5.81], [1.96, 8.38, 0.09], [6.12, 0.07, 6.09]], "Ta": [[5.37, 1.81, 6.38], [5.6, 7.57, 4.64], [10.96, 0.28, 0.72], [0.95, 0.75, 5.82], [5.28, 3.43, 0.15], [11.17, 2.99, 3.5], [6.84, 6.94, 1.21], [5.27, 0.15, 9.58], [6.96, 6.59, 7.51], [8.54, 8.54, 3.78], [3.83, 5.07, 5.67], [3.94, 5.84, 9.29], [3.06, 2.39, 3.98], [0.18, 4.81, 5.89], [0.3, 4.36, 9.59], [1.74, 6.34, 0.16], [8.24, 2.06, 1.71], [2.72, 9.25, 9.79], [11.18, 8.39, 5.42], [8.35, 3.82, 9.5]]}}, "density": {"method": "The volume that VASP's r²SCAN+rVV10 gave after the learned potential's quench.", "known_error": "It was 4% from the measured density (root mean square) in 45 oxide glasses and dense films.", "g_per_cm3": 7.93}, "thermal_conductivity": {"method": "Calculated by the harmonic theory of Allen and Feldman, in r²SCAN+rVV10 without spin, by our plane-wave PAW DFT code. That relaxed the cell's atoms again at its volume, to 0.003 eV/Å, and found its force constants by perturbation theory, at 500 eV and Γ. They were interpolated to 4×4×4 wavevectors, with the long-ranged forces of the Born charges. A mode's diffusivity sums its couplings to the others by the heat flux, and we gave that sum's delta function a Gaussian's standard deviation of 1.1 meV, which is four spacings of the lower half of the modes. The modes have Bose–Einstein statistics, and the structure is frozen at every temperature. Anharmonicity, the long free paths of sound waves, any electrons' heat and a film's interfaces are left out.", "known_error": "It usually reads low, and it failed its check on films. For about 55 bulk oxide glasses at room temperature, it gave a median 0.8 of the measured value, and 0.65 to 1.1 for eight in ten. About a quarter of those were measured as diffusivities, which we multiplied by our own heat capacities. For 19 oxide and nitride films the median was 0.8 too, but that range was 0.5 to 1.6, and it predicted the changes between one laboratory's films no better than assuming none. In–Zn and In–Ga–Zn oxides read 0.45 to 0.75, and no oxide of Hf or Zr could be checked. Other temperatures are nearly unchecked, and the cold values can be much lower still, as Si₃N₄'s was at 100 K.", "at_300_k_w_per_m_k": 0.644, "along_x_y_and_z_at_300_k_w_per_m_k": [0.653, 0.65, 0.63], "by_temperature_w_per_m_k": {"100 K": 0.325, "150 K": 0.441, "200 K": 0.53, "250 K": 0.596, "300 K": 0.644, "400 K": 0.708, "500 K": 0.744, "600 K": 0.767}}, "dielectric_response": {"method": "Perturbation theory in r²SCAN+rVV10 by our DFT code, on a shifted 2×2×2 mesh, with the ions' part from the harmonic modes at Γ. One soft mode can dominate that part in a cell.", "known_error": "These weren't themselves checked against measurements. In 356 oxide cells both constants were a median 2% above those of a method in VASP, whose static constant erred by about 25% against measured oxides. That one was 1.6 to 1.8 times too high for five of nine films with much La or Zr, and only 0.4 to 0.6 of the four highest measured constants, those of Nb₂O₅, SrTa₂O₆, LaLuO₃ and a bismuth borate.", "electronic_dielectric_constant": 4.19, "static_dielectric_constant": 17.3, "mean_born_charges_e": {"Hf": 5.16, "O": -2.42, "Ta": 5.88}}, "run_times": ["r²SCAN+rVV10 relaxation, perturbation theory with a field and Allen–Feldman sums in our DFT code (103 atoms): 874 s on 16 vCPUs (AMD EPYC)."]}